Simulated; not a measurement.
{"formula": "MgCrVO4", "space_group": "Imma", "property": "effective masses", "method": {"name": "r²SCAN+U without spin–orbit coupling or phonons, as the bare bands' conductivity masses, averaged over each edge's carriers at 300 K", "program": "The DFT code and BoltzTraP2 26.3.1"}, "notes": ["A carrier's mass is the harmonic mean over directions.", "The distance to the next band is the least at one k-point, among the states within 0.1 eV of the edge.", "The masses are averaged over magnetic domains.", "A density-of-states mass is that of one band with both spins which would hold as many carriers.", "The moments are held in their order, which a real crystal may have lost at 300 K. Another order, even of nearly the same energy, can halve or double a heavy mass.", "These masses can depend strongly on the U, and with the same U two codes differed by a quarter in one of our tests. Real carriers in such a crystal may hop as small polarons, which are left out.", "Coordinates of k are in the reciprocal axes of the conventional cell.", "The remaining notes are on the crystal's structure and ground state.", "In our tests on oxides, the gap in r²SCAN with a U missed measured ones by 0.5 eV on average, and was about as often too wide as too narrow.", "r²SCAN+U can choose the wrong magnetic order, or give one to a crystal that really has none."], "caution": "Some of these results are doubtful; see the notes after them.", "values": {"electron_mass_mₑ": 5.6, "electron_masses_by_direction_mₑ": {"along b": 5.2, "along c": 5.5, "along a": 6.1}, "electron_density_of_states_mass_mₑ": 3.1, "effective_density_of_conduction_states_at_300_K_per_cm3": 1.4e+20, "conduction_bottom_at": "Γ", "distance_to_the_next_conduction_band_of_its_spin_eV": 0.22, "distance_to_the_conduction_bottom_of_the_other_spin_eV": 0.97, "hole_mass_mₑ": 3.8, "hole_masses_by_direction_mₑ": {"along c": 2.2, "along a": 5.6, "along b": 6.6}, "hole_density_of_states_mass_mₑ": 2.9, "effective_density_of_valence_states_at_300_K_per_cm3": 1.2e+20, "valence_top_at": "zone-boundary point k = (0, 0, 1)", "distance_to_the_next_valence_band_of_its_spin_eV": 0.02, "distance_to_the_valence_top_of_the_other_spin_eV": 0.72}, "structure": {"cell": {"a": 5.907, "b": 5.941, "c": 8.407}, "sites": [["Mg", "4e", 0, 0.25, 0.6263], ["Cr", "4a", 0, 0, 0], ["V", "4c", 0.25, 0.25, 0.25], ["O", "8h", 0, 0.0201, 0.2384], ["O", "8i", 0.2268, 0.25, 0.0075]], "relaxed_in": "r²SCAN+U (U = 1 eV on Cr and 1 eV on V)", "starting_structure": "a calculated one from the Materials Project"}, "ground_state": {"method": "r²SCAN+U", "program": "dft", "energy_above_hull_meV_per_atom": 5, "magnetic_order": "ferrimagnetic"}, "notes_on_the_results": {"notes": ["The gap of these bands, 1.20 eV, is well under HSE06's, 2.67, but HSE06 can overstate the gaps of such compounds, so either may be the nearer."], "on_the_method": {"known_error": "We have no test on magnets or on bands as narrow as its electrons' and holes', whose masses depend strongly on the functional and the U, and whose real carriers often hop as small polarons."}}, "run_times": {"this_property": ["r²SCAN+U single point with band energies, 5 runs (14 atoms, 280 k-points, spin-polarised): from 18 s (bands at 100 k-points) to 32 s (bands at 320 k-points) on 16 vCPUs (AMD EPYC), summing to 2.1 min.", "BoltzTraP2, band interpolation and Boltzmann transport (14 atoms, 6 bands, 482 irreducible k-points): 14 s on 4 vCPUs (AMD EPYC).", "Together these used 34 vCPU-minutes."]}}